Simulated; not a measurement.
{"formula": "Mg3VIr4", "space_group": "P4/mmm", "property": "optical response and colour of a metal", "method": {"name": "r²SCAN", "program": "dft", "known_error": "In our tests on 21 metals, its reflectance near 633 nm missed the measured one by 4 percentage points in the median, but by 19 to 28 in copper, TiN and AuAl₂, and in an earlier test by 38 in VN."}, "notes": ["The spectrum is that of independent particles, without local fields or spin–orbit coupling. The free electrons' damping isn't calculated, but taken as 0.1 eV. The transitions between bands are smeared by 0.1 eV, and their lifetimes, which would smooth peaks and dips, are left out.", "A reflectance is a flat surface's at normal incidence, and the colour is that of its mirror reflection in daylight. They and ε are means over polarisations. The film is free-standing and has that mean ε, and the sunlight is AM1.5G. The sphere is far smaller than the wavelength, and a value for a range is a mean over photon energy. The dip is the lowest clear local minimum from 390 to 750 nm, and its place is only rough.", "The lowest plasmon is taken as the first energy at which ε₁ rises through zero with an ε₂ under 2, or under 5 if that zero is sharp. The strongest peak of energy loss can lie far higher. Over 8 eV ε₁ often grazes zero, so the plasmon can be many eV wide, and another zero could have counted. Its energy hasn't been tested against measurement."], "structure": {"cell": {"a": 4.306, "c": 6.171}, "sites": [["Mg", "1a", 0, 0, 0], ["Mg", "1b", 0, 0, 0.5], ["Mg", "1c", 0.5, 0.5, 0], ["V", "1d", 0.5, 0.5, 0.5], ["Ir", "4i", 0, 0.5, 0.2606]], "relaxed_in": "r²SCAN", "starting_structure": "a guess, made by putting other elements into another crystal's structure, and relaxing or resizing it with learned potentials"}, "values": {"unscreened_plasma_energy_of_free_electrons_eV": 4.9, "least_unscreened_plasma_energy_over_polarisations_eV": 4.54, "polarisation_of_plasmon_and_onset": "along c", "lowest_plasmon_eV": 16.67, "interband_onset_eV": null, "reflectance_percent": {"450 nm": 61, "550 nm": 59, "633 nm": 55, "650 nm": 54}, "permittivity_at_633_nm": {"ε1": 9.2, "ε2": 28}, "dip_in_reflectance": {"wavelength_nm": 670, "reflectance_percent": 54}, "interband_ε2": {"0.5 eV": 27, "0.75 eV": 17, "1 eV": 27, "1.25 eV": 33, "1.5 eV": 30, "2 eV": 29, "3 eV": 21, "5 eV": 8.5}, "colour_CIELAB": {"L*": 81, "a*": -1, "b*": -2, "C*": 2}, "sunlight_absorbed_by_an_opaque_piece_percent": 41, "daylight_through_a_10_nm_film_percent": 14, "width_of_hyperbolic_range_eV": 0.0, "absorption_of_a_small_sphere_in_water_um2_per_um3": {"400 to 700 nm": 9.7, "700 to 1350 nm": 4.2}, "mean_interband_ε2_from_800_to_2500_nm": 26}, "ground_state": {"method": "r²SCAN", "program": "dft", "energy_above_hull_meV_per_atom": 0, "magnetic_order": "none"}, "notes_on_the_results": {"notes": ["The free electrons' plasma energy is 4.90 eV (4.5 across c and 5.5 along c). The plasmon is given for light polarised along c, where the crystal conducts best. That polarisation's ε₁ first rises through zero at 1.33 eV, but with an ε₂ of 23 that is too damped to count as a plasmon. The lowest zero that is sharp, or has little loss, is the plasmon at 16.67 eV.", "Up to 8 eV, the mean ε₂ of the transitions between bands has local peaks of 33 at 1.3 eV and 30 at 2.2 eV. For light polarised along c, the ε₂ of the transitions between bands is already over 1 at 0.3 eV, the lowest energy that is looked at, so no onset is given. A clear window, in which it stays under 1 just above the plasmon, is looked for only where the plasmon lies under 5 eV.", "At 633 nm, depending on the polarisation, it reflects 57% across c and 50% along c, a contrast of 7 points.", "The absorption of a small sphere of it in water has no strong, clear peak between 0.5 and 5 eV, but rises to 63 μm² per μm³ by 5 eV. The sphere's plasmon needs ε₁ near −3.5 and a small ε₂.", "From 0.76 eV to 1.32 eV, ε₁ is negative for one polarisation and positive for another, and that is the widest of several such stretches. But to count as hyperbolic it has to be larger in size than ε₂ in both, and no such range is 0.05 eV wide. Within that stretch it comes nearest at 0.84 eV, where ε is 11 + 19i across c and −16 + 28i along c."]}, "run_times": {"this_property": ["r²SCAN single point with independent-particle optics (8 atoms, 490 k-points, 245-point k-mesh for the optics, 117 bands, k·p interpolation between the k-points): 51 s on 4 vCPUs (AMD EPYC)."]}}